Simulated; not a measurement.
{"formula": "La2PtSi2", "space_group": "C2/m", "property": "orbital make-up of the electronic states", "method": {"name": "r²SCAN, with Löwdin's projections of the states", "program": "our DFT code", "known_error": "In our tests on 61 crystals, our DFT code and VASP agreed within 0.05 eV on a centre and 1 point on a share nine times in ten, but another choice of orbitals often changes a share by 10 to 60% of itself, and typically moves a centre by 0.1 eV, or by 0.3 for an early metal's d and 0.7 for a metal's p."}, "notes": ["Our DFT code projects the states on free atoms' orbitals, made orthogonal by Löwdin's method, and our own script averages over energy, so counts and shares are approximate.", "A shell's centre is the mean energy of the middle 80% of its filled states, over all its element's atoms, and its marks are the means around their 10% and 90% points. Its count includes its share of the bonds, so a formally empty shell has one too.", "Energies are from the Fermi level, and states are counted down to −12 eV, or −17 for La 5d and Si 3p. A shell may have gaps between its marks, so its centre is a mean and needn't be a level. Weight in a distant band can pull a mark far out, and the centre too.", "Densities of states are of both spins, and are converged to about 5%, except beside narrow peaks and in dips. Those at the Fermi level are averaged over about 0.1 eV, so beside a steep edge they take in its tail.", "The rest of the states lies in shells that aren't named, such as most elements' outer s, or in no orbital, as between the atoms. Most metals' empty p shells aren't projected on, so their neighbours' counts and shares take in part of that weight.", "The d shell of La is wide enough to take in part of the neighbours' states, so its weight in the filled states and at the Fermi level can be too high.", "The f shell of La is empty in the free atom, so its count is mixed in from other states, and its weight in the filled states and at the Fermi level depends much on the projection.", "These states are calculated without spin–orbit coupling, which would split Pt 5d."], "structure": {"cell": {"a": 11.228, "b": 4.33, "c": 11.03, "beta": 117.74}, "sites": [["La", "4i", 0.108, 0, 0.4028], ["La", "4i", 0.287, 0, 0.8567], ["Pt", "4i", 0.4523, 0, 0.1898], ["Si", "4i", 0.0365, 0, 0.9138], ["Si", "4i", 0.3984, 0, 0.3881]], "relaxed_in": "r²SCAN", "starting_structure": "a calculated one from the Alexandria database"}, "values": {"filled_shells": {"La 5d": {"electrons_per_atom": 2.1, "centre_eV": -2.42, "lower_mark_eV": -6.9, "upper_mark_eV": -0.3}, "La 4f": {"electrons_per_atom": 0.2, "centre_eV": -1.87, "lower_mark_eV": -5.0, "upper_mark_eV": -0.3}, "Pt 5d": {"electrons_per_atom": 8.9, "centre_eV": -3.79, "lower_mark_eV": -5.1, "upper_mark_eV": -2.2}, "Si 3p": {"electrons_per_atom": 2.9, "centre_eV": -2.63, "lower_mark_eV": -5.7, "upper_mark_eV": -0.7}}, "states_at_the_fermi_level_per_eV_per_atom": 0.44, "mean_states_per_eV_per_atom_in_ranges_from_the_fermi_level": {"−1.5 to 0 eV": 0.61, "−0.3 to 0 eV": 0.48, "0 to 0.3 eV": 0.52, "0 to 1.5 eV": 0.59}, "shares_at_the_fermi_level_percent": {"La 5d": 59, "Si 3p": 17, "Pt 5d": 7, "La 4f": 5, "the rest": 11}, "states_at_the_fermi_level_per_eV_per_atom_of_its_element": {"La 5d": 0.65, "La 4f": 0.06, "Pt 5d": 0.16, "Si 3p": 0.19}}, "ground_state": {"method": "r²SCAN", "program": "our DFT code", "energy_above_hull_meV_per_atom": 16, "magnetic_order": "none"}, "notes_on_the_results": {"notes": ["Within 1.5 eV of the Fermi level the density of states, per eV and atom and averaged over about 0.1 eV, is highest (0.98) at +0.50 eV. It stays above half of that from +0.08 to +0.88 eV. Within 1.5 eV of the Fermi level it is lowest (0.40) at +1.30 eV."]}, "run_times": {"this_property": ["Our DFT code, r²SCAN single point with density of states (10 atoms, 9×9×9 k-mesh, 17×17×17 k-mesh for the density of states): 96 s on 16 vCPUs (AMD EPYC)."]}}